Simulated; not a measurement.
{"formula": "C17H15N5O2", "space_group": "P1", "property": "Bader charges", "method": {"name": "r²SCAN+rVV10, with Bader's analysis of the density", "program": "our DFT code", "known_error": "In our tests on over 100 crystals, our DFT code's and VASP's mean charges of an element differed by 0.01 e in the median, and by about 0.3 e at most, in perchlorates, where our DFT code's match a calculation with all the electrons."}, "notes": ["Sites are numbered by element in the order of the structure's list, and are given only where an element's atoms differ by 0.05 e or more.", "A Bader charge is not an oxidation state: in a salt it's usually smaller, and in an alloy it also counts how the atoms share the space.", "Our own script averages the atoms' charges, and gives any maximum of the density on a bond between two like atoms of a non-metal or metalloid to those atoms."], "caution": "The crystal's structure or ground state is in some doubt; see the notes after the results.", "values": {"mean_charges_e": {"C": 0.3, "H": 0.15, "O": -0.86, "N": -1.12}, "charges_of_unlike_sites_e": {"C1": 1.21, "C2": -0.05, "C3": -0.07, "C4": -0.05, "C5": 0.52, "C6": 1.29, "C7": -0.03, "C8": -0.05, "C9": -0.04, "C10": -0.05, "C11": 0.45, "C12": -0.02, "C13": -0.02, "C14": 0.4, "C15": -0.04, "C16": 1.7, "C17": -0.06, "H1": 0.52, "H2": 0.04, "H3": 0.08, "H4": 0.05, "H5": 0.05, "H6": 0.04, "H7": 0.07, "H8": 0.15, "H9": 0.53, "H10": 0.07, "H11": 0.07, "H12": 0.05, "H13": 0.44, "H14": 0.05, "H15": 0.06, "O1": -0.57, "O2": -1.15, "N1": -1.31, "N2": -0.35, "N3": -1.3, "N4": -1.29, "N5": -1.36}, "mean_basin_volumes_Å3": {"C": 9.8, "H": 5.8, "O": 13.8, "N": 14.0}}, "structure": {"cell": {"a": 4.699, "b": 5.71, "c": 13.412, "alpha": 79.76, "beta": 87.48, "gamma": 90.14}, "sites": [["C", "1a", 0, 0, 0], ["C", "1a", 0.0062, 0.6913, 0.525], ["C", "1a", 0.1989, 0.5376, 0.3489], ["C", "1a", 0.2107, 0.8233, 0.4604], ["C", "1a", 0.228, 0.8769, 0.0563], ["C", "1a", 0.2917, 0.9637, 0.1465], ["C", "1a", 0.3065, 0.7491, 0.3715], ["C", "1a", 0.3373, 0.1264, 0.6933], ["C", "1a", 0.3817, 0.2713, 0.7643], ["C", "1a", 0.4885, 0.9153, 0.6989], ["C", "1a", 0.5253, 0.8952, 0.3021], ["C", "1a", 0.5743, 0.2105, 0.8403], ["C", "1a", 0.6816, 0.8522, 0.7738], ["C", "1a", 0.7269, -0.0008, 0.845], ["C", "1a", 0.8925, 0.4842, 0.5009], ["C", "1a", 0.9441, 0.2385, 0.1177], ["C", "1a", 0.9908, 0.4074, 0.4128], ["H", "1a", 0.0484, 0.7738, 0.9062], ["H", "1a", 0.1833, 0.1754, 0.6356], ["H", "1a", 0.2764, 0.4747, 0.281], ["H", "1a", 0.295, 0.9871, 0.4786], ["H", "1a", 0.2619, 0.4341, 0.7625], ["H", "1a", 0.4541, 0.7976, 0.6454], ["H", "1a", 0.5028, 0.084, 0.3048], ["H", "1a", 0.5996, 0.3222, 0.8964], ["H", "1a", 0.6496, 0.5099, 0.1091], ["H", "1a", 0.7415, 0.8403, 0.3213], ["H", "1a", 0.7291, 0.3837, 0.5505], ["H", "1a", 0.7961, 0.6859, 0.7793], ["H", "1a", 0.8682, 0.4667, 0.2138], ["H", "1a", 0.9071, 0.2446, 0.3936], ["H", "1a", 0.9334, 0.7526, 0.5937], ["O", "1a", 0.3129, 0.5972, 0.9601], ["O", "1a", 0.5038, 0.8562, 0.1995], ["N", "1a", 0.1519, 0.135, 0.1786], ["N", "1a", 0.3715, 0.6848, 0.0371], ["N", "1a", 0.8036, 0.4137, 0.1507], ["N", "1a", 0.8656, 0.1802, 0.0306], ["N", "1a", 0.928, 0.9193, 0.9163]], "relaxed_in": "r²SCAN+rVV10", "starting_structure": "a measured one from the Crystallography Open Database"}, "ground_state": {"method": "r²SCAN+rVV10", "program": "our DFT code", "energy_above_hull_meV_per_atom": 250, "magnetic_order": "none"}, "notes_on_the_results": {"notes": ["The remaining notes are on the crystal's structure and ground state.", "In our tests on crystals of molecules, so narrow a gap in r²SCAN+rVV10 was typically 25 to 40% narrower than HSE06's, which may itself be too narrow."]}, "run_times": {"this_property": ["Our DFT code, r²SCAN+rVV10 single point with Bader charges (39 atoms, 128 k-points): 36 s on 16 vCPUs (AMD EPYC)."]}}